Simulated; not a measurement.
{"formula": "LaYGeS", "space_group": "R3m", "property": "band gap", "method": {"name": "HSE06, without phonons or spin–orbit coupling", "program": "dft", "known_error": "In our tests HSE06 closed several narrow gaps, of up to 0.3 eV, and an optical one of 0.75 eV. A zero can also be false where the real crystal has a lower symmetry."}, "notes": ["The calculation keeps the crystal's symmetry, so it could miss a gap that needs orbitals or charges to order, or atoms to pair."], "structure": {"cell": {"a": 4.177, "c": 20.433}, "sites": [["La", "3a", 0, 0, 0], ["Y", "3a", 0, 0, 0.5013], ["Ge", "3a", 0, 0, 0.2466], ["S", "3a", 0, 0, 0.7559]], "relaxed_in": "r²SCAN+rVV10", "starting_structure": "a calculated one from the Alexandria database"}, "values": {"band_gap_eV": 0.0}, "ground_state": {"method": "r²SCAN+rVV10", "program": "dft", "energy_above_hull_meV_per_atom": 58, "band_gap_eV": 0.0, "magnetic_order": "none"}, "notes_on_the_results": {"notes": ["The valence and conduction bands overlap, by at least 0.58 eV."]}, "run_times": {"this_property": ["HSE06 single point with band energies (4 atoms, 196 k-points, bands at 4 k-points): 21 s on 16 vCPUs (AMD EPYC)."]}}